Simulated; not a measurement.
{"formula": "Cd2PoSe", "space_group": "P-4m2", "property": "spin–orbit splittings at the band edges", "method": {"name": "r²SCAN with spin–orbit coupling", "program": "dft", "known_error": "In our tests on 11 semiconductors with no atom heavier than tellurium, r²SCAN's split-off energies were typically 5% under the measured ones (in Carrier and Wei, arXiv:cond-mat/0403409), while its gaps are usually too narrow, and its spin splittings have had only one test against measurement (Sakano et al., arXiv:1205.3005)."}, "notes": ["The bands, and so the gap, were made self-consistent with spin–orbit coupling, with no atom moved.", "The remaining notes are on the crystal's structure and ground state.", "Nearly all the compounds of Po from which the hull is built are copies of like elements' compounds, so a missing competing phase is likelier than usual.", "Without spin–orbit coupling, the gap in r²SCAN+rVV10 of a compound of Pb, Bi or Po can be far wider than the real one, as it is in PbTe and Bi₂Te₃.", "With spin–orbit coupling a gap in r²SCAN+rVV10 is usually too narrow, so it needn't be nearer the real one than the gap without."], "values": {"r²SCAN_gap_without_the_coupling_eV": 0.21, "r²SCAN_gap_with_the_coupling_eV": 0.0}, "structure": {"cell": {"a": 4.527, "c": 6.402}, "sites": [["Cd", "2g", 0, 0.5, 0.2761], ["Po", "1a", 0, 0, 0], ["Se", "1c", 0.5, 0.5, 0.5]], "relaxed_in": "r²SCAN+rVV10", "starting_structure": "a guess, made by putting other elements into another crystal's structure, with its cell estimated from like compounds, by learned potentials and a fit to DFT's volumes"}, "ground_state": {"method": "r²SCAN+rVV10", "program": "dft", "energy_above_hull_meV_per_atom": 30, "magnetic_order": "none"}, "notes_on_the_results": {"notes": ["With the coupling any gap is under 0.05 eV in this functional, so there are no band edges to tell of."]}, "run_times": {"this_property": ["r²SCAN single point, 2 runs (4 atoms): 5 s (64 k-points) and 11 s (256 k-points) on 4 vCPUs (Intel Xeon).", "r²SCAN single point with band energies, 3 runs (4 atoms, 245 k-points): from 11 s (bands at 3 k-points) to 31 s (bands at 100 k-points) on 4 vCPUs (Intel Xeon), summing to 53 s.", "r²SCAN+SOC single point with band energies (4 atoms, 108 k-points, with a search for the band edges over many further k-points): 32 s on 16 vCPUs (AMD EPYC).", "Together these used 13 vCPU-minutes."]}}